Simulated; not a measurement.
{"formula": "Ti3W(PO4)6", "space_group": "R3", "property": "point defect", "of": {"defect": "O vacancy", "site": ["O", "9b", 0.0159, 0.8235, 0.0522]}, "method": {"name": "DD-RSH-CAM supercell at one k-point, with the atoms held where r²SCAN left them after a search in PBEsol, and corrected for its size", "program": "VASP 6.6.1, with our DFT code for the band gap and the permittivities, and pydefect 0.10.1 for the correction", "known_error": "Seven anion vacancies' levels were 0.2 eV from measured ones on average."}, "notes": ["The exact exchange is cut off at 6.9 Å, the radius of a sphere of the supercell's volume, but the nearest images lie only 8.8 Å apart. A bond's or an ion's electrons spread over an Å or two, so they partly exchange with their own copies, which lowers the valence band, and can put a level in DD-RSH-CAM too high in the gap by perhaps 0.2 eV.", "The remaining notes are on the crystal's structure and ground state.", "The gap in r²SCAN is typically 20 to 30% too narrow, by our tests."], "caution": "Some of these results are doubtful; see the notes after them.", "structure": {"cell": {"a": 8.517, "c": 21.923}, "sites": [["Ti", "3a", 0, 0, 0], ["Ti", "3a", 0, 0, 0.2187], ["Ti", "3a", 0, 0, 0.5019], ["W", "3a", 0, 0, 0.7184], ["P", "9b", 0.0005, 0.7229, 0.1106], ["P", "9b", 0.0009, 0.2849, 0.6078], ["O", "9b", 0.0159, 0.8235, 0.0522], ["O", "9b", 0.0147, 0.8263, 0.7671], ["O", "9b", 0.0477, 0.2029, 0.5546], ["O", "9b", 0.0569, 0.2095, 0.267], ["O", "9b", 0.1528, 0.4776, 0.6178], ["O", "9b", 0.1607, 0.478, 0.3336], ["O", "9b", 0.1711, 0.7119, 0.1207], ["O", "9b", 0.1809, 0.7215, 0.8319]], "relaxed_in": "r²SCAN", "starting_structure": "a calculated one from the Materials Project"}, "values": {"stable_charges": null, "transition_levels": null}, "ground_state": {"method": "r²SCAN", "program": "our DFT code", "energy_above_hull_meV_per_atom": 2, "magnetic_order": "none"}, "notes_on_the_results": {"notes": ["Charges from +2 to 0 were calculated, in a supercell of 102 atoms whose images lie 8.8 Å apart. There, at one mean-value k-point, away from Γ, VASP relaxed eight defect structures with PBEsol, and then, with r²SCAN, the best at each charge that the defect held. A relaxation stops, often at its first step in the second functional, once it is predicted to gain under 4 meV more in the first or 8 meV in the second, and that gain is counted. One that runs out of steps may have up to 50 meV left. The size correction (after Kumagai and Oba) uses a static permittivity of 12.8 to 13.5 by axis. Of three sites it is on the one that is lowest at a charge of +2, by 1.18 and 1.25 eV in PBEsol. Its other charges were started only there, and on another site its levels may differ. Of the eight sites that O has, only three were calculated.", "VASP then ran DD-RSH-CAM on four of the defect's structures and on the perfect cell, with the atoms held. Those are the states that were stable in r²SCAN or might become so, and the hybrid hasn't tested any other charge. The valence-band top is the perfect cell's highest level, moved by r²SCAN's step from its k-point to the true top, and the gap of 5.6 eV is DD-RSH-CAM's by our DFT code. These values leave out spin–orbit coupling, which narrows the ground state's gap by 0.09 eV. DD-RSH-CAM's share of exact exchange falls from 100% at short range to 27% at long range, which is the inverse of the crystal's electronic permittivity, and is half way between at 0.4 Å. Where a band edge is made of d levels whose shell isn't full, DD-RSH-CAM's gap can be far too wide: by 1 to 3 eV in the monoxides from MnO to NiO (Liu et al., 2020, J. Phys.: Condens. Matter 32, 015502). In our tests it is 0.7 eV too wide in TiO₂, whose shell is empty, and in LiCoO₂, whose cobalt has no moment, it is 6.5 eV where HSE06 gives 4.2.", "Its levels in DD-RSH-CAM aren't settled, since the exact exchange reaches too far for a supercell of this shape.", "Counting from the valence-band top, the study from r²SCAN's energies, in HSE06's gap of 3.9 eV, has (+2/+1) at 2.68 eV; (+1/0) unsettled at 3.06 eV. That puts (+2/+1) 1.25 eV below HSE06's conduction-band bottom. That study's energy at a charge of +1 isn't plain r²SCAN's, whose self-interaction tends to spread a carrier. The trapped electron's energy is taken from its orbital, as calculated in the same structure without that carrier.", "These further numbers aren't settled. By DD-RSH-CAM's own states, at +2, +1 and 0, (+2/+1) lies 2.04 eV below the conduction-band bottom, and (+1/0) lies 0.58 eV below the conduction-band bottom."]}, "run_times": {"this_property": ["Our DFT code, r²SCAN DFPT permittivity and Born charges with their ground state (34 atoms, 50 k-points, further k-points of its own for the field's response): 33 s on 16 vCPUs (Intel Xeon).", "Our DFT code, RPA@r²SCAN dielectric matrix at one q-point with its ground state (34 atoms, 1 k-point, 1,915 empty bands, 150 eV screening cutoff): 59 s on 16 vCPUs (Intel Xeon).", "Our DFT code, DD-RSH-CAM single point (34 atoms, 3×3×3 k-mesh): 2.4 min on 16 vCPUs (Intel Xeon).", "Our DFT code, DD-RSH-CAM's screened stand-in single point with band energies (34 atoms, 3×3×3 k-mesh, bands at 3 k-points): 4.7 min on 16 vCPUs (Intel Xeon).", "Our DFT code, r²SCAN single point (34 atoms, 3×3×3 k-mesh): 19 s on 4 vCPUs (AMD EPYC).", "Our DFT code, HSE06 single point with band energies (34 atoms, 3×3×3 k-mesh, bands at 3 k-points): 3.2 min on 16 vCPUs (AMD EPYC).", "Our DFT code, r²SCAN single point with band energies (34 atoms, 50 k-points, bands at 4 k-points): 11 s on 16 vCPUs (AMD EPYC).", "Our DFT code, r²SCAN DFPT Γ-point phonons, permittivity and Born charges with their ground state (34 atoms, 50 k-points, further k-points of its own for the field's response): 2.6 min on 16 vCPUs (AMD EPYC).", "pydefect, finite-size charge corrections, 15 runs: 2 to 4 s each on 4 vCPUs, summing to 36 s.", "Its runs, timed or not, include those on the perfect crystal, and the semilocal search for the defect's structures."]}}